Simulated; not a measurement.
{"formula": "HfGeO4", "space_group": "I4_1/a", "property": "Raman spectrum", "method": {"name": "harmonic modes at Γ, from force constants, Born charges and Raman tensors by perturbation theory in r²SCAN, with Placzek's formula for a powder's areas at 532 nm and 300 K, off resonance", "program": "Our DFT code, with our own scripts for the modes, their symmetries and their areas", "known_error": "In our tests on 40 insulators, half of 110 measured Raman lines were met within 1.4%, and nine in ten within 7%; the line of largest area was the one that is measured strongest in 8 of 10 crystals (whose spectra we took from memory), and no efficiency was set against a measured one."}, "notes": ["Strongest means of largest area. Widths aren't calculated, and a narrow line may stand taller.", "The values leave out spin–orbit coupling.", "The remaining notes are on the crystal's structure and ground state.", "The gap in r²SCAN is typically 20 to 30% too narrow, by our tests."], "structure": {"origin_choice": 2, "cell": {"a": 4.854, "c": 10.52}, "sites": [["Hf", "4a", 0, 0.25, 0.125], ["Ge", "4b", 0, 0.25, 0.625], ["O", "16f", 0.1725, 0.0182, 0.2933]], "relaxed_in": "r²SCAN", "starting_structure": "a measured one from the Crystallography Open Database"}, "values": {"lines_allowed_by_symmetry": 13, "strongest_line_cm-1": 800, "strongest_line_percent_of_area": 29, "strongest_line_efficiency_1e-9_per_cm_per_sr": 120, "total_efficiency_1e-9_per_cm_per_sr": 400, "lines": [{"frequency_cm-1": 144, "symmetry": "Eg", "area_percent_of_strongest": 2, "kinetic_energy_and_motion": "Hf 85%"}, {"frequency_cm-1": 239, "symmetry": "Eg", "area_percent_of_strongest": 20, "kinetic_energy_and_motion": "Ge 51%, O 37%; shifts GeO₄ groups"}, {"frequency_cm-1": 256, "symmetry": "Bg", "area_percent_of_strongest": 15, "kinetic_energy_and_motion": "Ge 50%, Hf 36%; shifts GeO₄ groups"}, {"frequency_cm-1": 386, "symmetry": "Ag", "area_percent_of_strongest": 69, "kinetic_energy_and_motion": "O 100%; bends GeO₄ groups"}, {"frequency_cm-1": 409, "symmetry": "Bg", "area_percent_of_strongest": 18, "kinetic_energy_and_motion": "O 95%; bends GeO₄ groups"}, {"frequency_cm-1": 499, "symmetry": "Eg", "area_percent_of_strongest": 61, "kinetic_energy_and_motion": "O 98%; stretches Hf–O"}, {"frequency_cm-1": 568, "symmetry": "Bg", "area_percent_of_strongest": 14, "kinetic_energy_and_motion": "O 96%; bends GeO₄ groups"}, {"frequency_cm-1": 729, "symmetry": "Bg", "area_percent_of_strongest": 21, "kinetic_energy_and_motion": "O 90%; stretches Ge–O antisymmetrically"}, {"frequency_cm-1": 800, "symmetry": "Ag", "area_percent_of_strongest": 100, "kinetic_energy_and_motion": "O 100%; stretches Ge–O symmetrically"}], "other_lines_cm-1": [147, 299, 378, 785], "optical_modes_by_where_symmetry_allows_them": {"Raman": "3Ag + 5Bg + 5Eg", "infrared": "4Au + 4Eu", "neither Raman nor infrared": "3Bu"}, "mean_electronic_permittivity": 4.34}, "ground_state": {"method": "r²SCAN", "program": "our DFT code", "energy_above_hull_meV_per_atom": 0, "magnetic_order": "none"}, "notes_on_the_results": {"notes": ["Of the 13 lines, 9 are described in full. What is described has about 92% of the area, and takes in the 8 strongest.", "A separate calculation of its harmonic spectrum, by frozen waves, found no imaginary mode at its own wavevectors.", "The remaining notes are on the crystal's structure and ground state.", "An estimate puts this formula's other structure higher. It rests on a stored DFT result in VASP's r²SCAN+D4, shifted by a fit to the scale of our DFT code's r²SCAN. Only the shift depends on a structure that a learned potential relaxed."]}, "run_times": {"this_property": ["Our DFT code, r²SCAN DFPT Γ-point phonons, permittivity and Born charges with their ground state (12 atoms, 75 k-points, 144-point k-mesh for the field's response in a reduced basis): 2.0 min on 16 vCPUs (AMD EPYC).", "Our DFT code, r²SCAN DFPT Raman tensors and χ⁽²⁾ with their ground state (12 atoms, 4×4×4 k-mesh, 288-point k-mesh for the field's response in a reduced basis): 44 min on 16 vCPUs (AMD EPYC).", "Together these used 12 vCPU-hours."]}}